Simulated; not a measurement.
{"material": "amorphous SiO₂/largely crystalline HfO₂ with an oxide layer of 75% Ca and 25% In", "family": "dipole layers between amorphous silica and largely crystalline hafnia", "design": {"dopant": "In", "codopant": "Ca", "share": 75}, "added_cations_1e14_per_cm2": {"Ca": 5.44, "In": 1.81}, "method": "Learned potentials made this structure. NEP89 quenched the two films, and PET-MAD relaxed them, and then, with every mass set to 25 u, melted the middle of the stack at 5000 K, held it at 3200 K for 4.5 ps, cooled it to 1400 K in 9 ps and then to 100 K, and relaxed it. r²SCAN at 500 eV (PAW, Γ point, dipole correction) then relaxed it for up to 12 steps, towards 0.12 eV/Å. Atoms tagged 0 stayed where the potentials put them, and those tagged 2 moved as one body. The undoped stacks' and crystalline oxides' values were calculated beforehand in the DFT code, with the same PAW files. A threshold shift is the vacuum step of a blank, which is the same stack with a layer of HfO₂, less this stack's.", "check_against_measurements": "This method missed its check: for six elements, differences between mean shifts were 0.32 V off, where 0.25 was allowed and predicting no change gives 0.44. That supports a large change's direction, and not its size. The other quantities are unchecked. No measured shift was compared for Ca. No measured shift was compared for In.", "limits": "There is no silicon channel, gate metal or fixed charge, and the layer was put at the interface by hand. The potentials have no explicit long-range electrostatics. PET-MAD's energies favour large dipoles more than r²SCAN's do, so it probably exaggerates differences between layers. The slab's free faces can set its gap. The melt's height is fixed by an assumed volume for each oxide, which the added thickness mostly repeats.", "note": "This is one small glass. Its step scatters from glass to glass by 0.6 to 1.2 V, depending on the layer, so only the mean of many is a prediction. A state's shares are as the DFT code divides it among the atoms, and another division would give other shares.", "zero_of_the_shifts": "The blank only adds HfO₂ to HfO₂, which should shift nothing, yet its vacuum step lies 0.26 ± 0.05 V from that of the stack with no layer, for an unknown cause. So the zero of these shifts is unsure by about that much, and those from the blank were mostly more negative than the measured ones.", "threshold_shift_of_all_cells_V": {"mean": -0.703, "standard_error": 0.071, "cells": 127, "mean_from_the_stack_with_no_layer": -0.442}, "r2SCAN": {"vacuum_step_hafnia_less_silica_eV": -1.826, "slab_gap_eV": 3.527, "highest_filled_state_shares": {"Si": 0.04, "O": 0.94, "Hf": 0.0, "Ca": 0.02, "In": 0.0}, "lowest_empty_state_shares": {"Si": 0.0, "O": 0.4, "Hf": 0.6, "Ca": 0.0, "In": 0.0}, "threshold_shift_V": 0.21, "largest_force_left_eV_per_angstrom": 0.47, "dopants": {"Ca": {"effective_coordination_number": 4.83, "oxygen_bond_angstrom": 2.348, "share_of_its_oxygens_on_Si": 0.58, "share_of_its_oxygens_on_Hf": 0.62}, "In": {"effective_coordination_number": 4.87, "oxygen_bond_angstrom": 2.133, "share_of_its_oxygens_on_Si": 0.44, "share_of_its_oxygens_on_Hf": 0.67}}, "Si_O_Si_bridges": 41, "oxygens_on_one_Si": 14, "O_O_bonds": 0}, "structure_from_the_learned_potentials": {"cell_angstrom": [10.5, 10.5, 29.0], "elements": "Si O Si O O O O O O Si O O O O Si Si O Si O Si O O O O Si O Si Si O O Si O O Si Si Si O O O Si O Si O O O Si Si Si Si O O O O O O O O O O O Si Si O O Si O O Si O O O O Hf O O O O O O O O O O O Hf Hf Hf O Hf O O O O O Hf Hf O O Hf O Hf O O O Hf O O O O Hf Hf O O Hf O O O O Hf Hf O O Hf Hf O O Hf O O Hf O O O Hf Hf O O O Hf O Hf O Hf O O O O Ca O In O Ca Ca Ca O O In O Ca O Ca", "tags": "11101010110010101110000110000110000010011010110111100110111000100001110011112122211211121222111221212222121122212221211121121112211112211221222211111111111111111", "positions_angstrom": [[4.68, 10.47, 12.904], [10.466, 1.11, 10.597], [2.429, 8.949, 11.724], [9.895, 1.526, 6.363], [3.999, 2.971, 19.283], [2.95, 8.216, 5.641], [3.572, 9.174, 12.935], [3.954, 6.67, 9.066], [7.08, 3.146, 14.145], [0.195, 0.747, 12.203], [7.539, 0.433, 5.595], [5.524, 9.154, 5.566], [1.672, 7.484, 11.89], [8.316, 4.594, 8.007], [6.782, 9.027, 11.084], [4.426, 3.384, 8.889], [3.569, 6.413, 15.273], [7.287, 4.397, 9.239], [2.093, 2.474, 10.549], [0.412, 2.685, 6.906], [1.203, 8.597, 7.553], [1.874, 0.763, 8.531], [1.94, 2.366, 6.49], [7.447, 5.826, 10.083], [8.148, 6.277, 11.496], [10.326, 4.081, 6.341], [7.068, 9.426, 6.036], [8.041, 10.284, 8.636], [0.317, 2.795, 8.535], [5.627, 8.377, 10.148], [2.391, 5.647, 16.005], [9.375, 7.399, 7.587], [2.1, 6.208, 7.136], [9.219, 7.242, 5.969], [4.06, 9.236, 6.296], [2.875, 1.327, 7.341], [0.801, 1.933, 13.109], [3.12, 4.274, 8.561], [8.546, 5.795, 5.644], [7.986, 4.217, 14.962], [6.064, 9.822, 12.329], [1.636, 7.568, 6.363], [7.77, 7.879, 11.636], [5.764, 4.244, 8.536], [7.531, 3.236, 10.273], [3.39, 2.474, 11.513], [8.265, 1.59, 6.472], [4.263, 8.244, 9.318], [0.612, 6.891, 10.751], [4.541, 3.124, 10.516], [7.598, 10.09, 10.165], [0.289, 7.352, 5.436], [3.415, 0.221, 6.297], [9.854, 6.122, 11.436], [3.112, 8.944, 10.258], [9.588, 9.929, 8.3], [7.6, 5.419, 12.716], [3.995, 0.978, 11.815], [8.253, 8.222, 16.228], [7.849, 1.303, 8.051], [10.303, 8.498, 8.35], [2.657, 5.803, 8.61], [1.48, 5.946, 9.75], [7.112, 9.356, 7.668], [8.732, 4.411, 6.463], [4.313, 8.902, 7.847], [8.168, 8.371, 5.435], [1.022, 1.749, 9.56], [1.347, 10.059, 12.076], [0.03, 8.132, 9.899], [4.19, 2.051, 7.987], [7.878, 3.098, 5.97], [5.899, 1.718, 19.424], [1.946, 4.154, 15.565], [0.772, 6.165, 19.776], [7.757, 8.425, 19.538], [0.772, 4.183, 23.564], [4.793, 3.235, 16.383], [4.273, 4.184, 23.564], [0.773, 9.432, 23.565], [9.525, 1.774, 21.555], [4.879, 0.808, 14.273], [4.279, 8.276, 19.492], [7.773, 9.431, 23.564], [7.945, 9.598, 17.642], [4.579, 4.363, 18.01], [6.055, 7.287, 19.398], [4.274, 9.432, 23.564], [4.217, 9.672, 17.9], [6.024, 9.749, 21.745], [6.022, 1.776, 21.555], [9.524, 9.749, 21.744], [7.968, 3.339, 16.404], [9.546, 4.682, 14.683], [2.671, 6.969, 19.385], [2.522, 8.282, 23.135], [4.27, 6.992, 23.502], [7.474, 5.662, 15.624], [9.524, 3.032, 23.137], [9.305, 6.061, 17.671], [4.274, 5.617, 22.034], [7.776, 4.183, 23.565], [7.776, 6.99, 23.505], [4.275, 1.742, 23.511], [9.372, 7.146, 19.437], [2.523, 4.501, 21.746], [2.158, 8.525, 18.222], [0.996, 2.853, 19.085], [9.524, 4.496, 21.742], [6.024, 3.032, 23.138], [9.524, 8.281, 23.136], [7.737, 0.898, 19.837], [0.774, 6.99, 23.509], [4.275, 0.37, 22.039], [2.518, 7.028, 21.551], [5.786, 0.725, 17.676], [0.774, 1.741, 23.51], [4.291, 0.482, 19.919], [9.453, 6.673, 15.541], [0.802, 10.005, 17.749], [2.525, 1.779, 21.556], [0.999, 6.52, 16.028], [9.642, 1.848, 19.418], [2.524, 3.034, 23.139], [6.073, 8.642, 17.767], [2.615, 0.636, 17.742], [2.501, 1.674, 19.468], [6.025, 4.5, 21.746], [6.024, 7.025, 21.553], [7.727, 4.74, 17.855], [5.926, 5.948, 17.787], [9.074, 3.614, 18.827], [7.729, 5.87, 19.833], [7.775, 0.367, 22.037], [0.773, 5.619, 22.035], [9.874, 8.675, 18.276], [4.295, 5.749, 19.866], [7.774, 1.74, 23.507], [0.775, 0.369, 22.038], [6.35, 3.533, 18.744], [7.776, 5.616, 22.035], [9.527, 7.025, 21.553], [6.024, 8.282, 23.134], [2.525, 9.753, 21.747], [0.794, 0.427, 19.891], [2.78, 5.527, 17.687], [7.732, 0.184, 15.826], [0.517, 4.567, 17.888], [9.993, 7.909, 14.184], [6.389, 1.778, 15.723], [9.533, 0.652, 17.84], [6.446, 3.597, 12.056], [0.857, 4.046, 13.356], [5.675, 7.367, 15.843], [4.006, 9.03, 16.119], [3.252, 3.34, 12.846], [9.3, 9.824, 14.675], [9.343, 0.175, 12.843], [3.206, 2.364, 14.914], [0.655, 9.924, 15.807], [2.186, 8.409, 14.918]]}, "structure_after_r2SCAN": {"cell_angstrom": [10.5, 10.5, 29.0], "elements": "Si O Si O O O O O O Si O O O O Si Si O Si O Si O O O O Si O Si Si O O Si O O Si Si Si O O O Si O Si O O O Si Si Si Si O O O O O O O O O O O Si Si O O Si O O Si O O O O Hf O O O O O O O O O O O Hf Hf Hf O Hf O O O O O Hf Hf O O Hf O Hf O O O Hf O O O O Hf Hf O O Hf O O O O Hf Hf O O Hf Hf O O Hf O O Hf O O O Hf Hf O O O Hf O Hf O Hf O O O O Ca O In O Ca Ca Ca O O In O Ca O Ca", "tags": "11101010110010101110000110000110000010011010110111100110111000100001110011112122211211121222111221212222121122212221211121121112211112211221222211111111111111111", "positions_angstrom": [[4.544, 10.224, 12.701], [10.446, 1.023, 10.538], [2.344, 8.761, 11.56], [9.895, 1.526, 6.363], [3.568, 2.308, 18.815], [2.95, 8.216, 5.641], [3.548, 8.889, 12.66], [3.954, 6.67, 9.066], [6.875, 2.485, 13.692], [0.101, 0.489, 12.098], [7.539, 0.433, 5.595], [5.524, 9.154, 5.566], [1.624, 7.29, 11.82], [8.316, 4.594, 8.007], [6.763, 9.024, 11.029], [4.426, 3.384, 8.889], [3.12, 5.762, 14.725], [7.283, 4.354, 9.232], [2.023, 2.462, 10.561], [0.412, 2.685, 6.906], [1.203, 8.597, 7.553], [1.874, 0.763, 8.531], [1.94, 2.366, 6.49], [7.324, 5.738, 10.185], [8.15, 6.292, 11.488], [10.326, 4.081, 6.341], [7.068, 9.426, 6.036], [8.041, 10.284, 8.636], [0.317, 2.795, 8.535], [5.577, 8.382, 10.138], [1.984, 5.059, 15.578], [9.375, 7.399, 7.587], [2.1, 6.208, 7.136], [9.219, 7.242, 5.969], [4.06, 9.236, 6.296], [2.875, 1.327, 7.341], [0.759, 1.524, 13.133], [3.12, 4.274, 8.561], [8.546, 5.795, 5.644], [7.761, 3.345, 14.718], [6.039, 9.744, 12.294], [1.636, 7.568, 6.363], [7.79, 7.888, 11.535], [5.764, 4.244, 8.536], [7.54, 3.2, 10.271], [3.362, 2.318, 11.465], [8.265, 1.59, 6.472], [4.236, 8.235, 9.285], [0.549, 6.773, 10.671], [4.505, 3.065, 10.51], [7.564, 10.106, 10.145], [0.289, 7.352, 5.436], [3.415, 0.221, 6.297], [9.786, 5.979, 11.288], [2.964, 8.857, 10.088], [9.588, 9.929, 8.3], [7.653, 5.562, 12.83], [3.913, 0.774, 11.611], [7.693, 7.414, 15.727], [7.849, 1.303, 8.051], [10.303, 8.498, 8.35], [2.657, 5.803, 8.61], [1.428, 5.862, 9.677], [7.112, 9.356, 7.668], [8.732, 4.411, 6.463], [4.313, 8.902, 7.847], [8.168, 8.371, 5.435], [0.997, 1.72, 9.541], [1.224, 9.794, 11.966], [0.004, 8.073, 9.889], [4.19, 2.051, 7.987], [7.878, 3.098, 5.97], [5.472, 1.054, 18.941], [1.551, 3.516, 15.33], [0.36, 5.475, 19.288], [7.391, 7.726, 19.031], [0.352, 3.49, 23.069], [4.445, 2.659, 15.996], [3.853, 3.49, 23.069], [0.353, 8.739, 23.07], [9.105, 1.081, 21.06], [4.505, 0.377, 14.15], [3.874, 7.6, 19.016], [7.353, 8.738, 23.069], [7.559, 8.849, 17.124], [4.168, 3.746, 17.591], [5.656, 6.642, 18.923], [3.854, 8.738, 23.069], [3.788, 9.007, 17.431], [5.604, 9.056, 21.25], [5.602, 1.083, 21.06], [9.104, 9.055, 21.249], [7.654, 2.458, 16.1], [9.264, 3.89, 14.379], [2.256, 6.32, 18.92], [2.102, 7.588, 22.64], [3.85, 6.298, 23.007], [7.1, 4.754, 15.299], [9.104, 2.339, 22.642], [8.905, 5.372, 17.144], [3.854, 4.924, 21.539], [7.355, 3.489, 23.07], [7.356, 6.297, 23.01], [3.855, 1.049, 23.016], [8.997, 6.434, 18.899], [2.103, 3.808, 21.251], [1.726, 7.896, 17.809], [0.57, 2.132, 18.5], [9.104, 3.803, 21.247], [5.604, 2.338, 22.643], [9.104, 7.588, 22.641], [7.308, 0.226, 19.359], [0.353, 6.297, 23.014], [3.855, -0.324, 21.544], [2.098, 6.334, 21.056], [5.323, 0.095, 17.198], [0.354, 1.048, 23.015], [3.864, -0.197, 19.433], [8.928, 6.016, 14.91], [0.387, 9.355, 17.289], [2.105, 1.086, 21.061], [0.563, 5.868, 15.444], [9.208, 1.166, 18.927], [2.103, 2.34, 22.644], [5.653, 8.02, 17.318], [2.217, -0.007, 17.242], [2.087, 1.012, 18.974], [5.605, 3.806, 21.251], [5.604, 6.332, 21.058], [7.322, 4.062, 17.435], [5.523, 5.318, 17.333], [8.684, 2.967, 18.422], [7.334, 5.192, 19.339], [7.355, -0.326, 21.542], [0.353, 4.925, 21.54], [9.471, 7.948, 17.679], [3.88, 5.085, 19.408], [7.354, 1.047, 23.012], [0.355, -0.324, 21.543], [5.926, 2.892, 18.336], [7.356, 4.923, 21.54], [9.107, 6.331, 21.058], [5.603, 7.589, 22.64], [2.105, 9.06, 21.252], [0.376, -0.252, 19.402], [2.402, 5.0, 17.229], [7.348, -0.526, 15.368], [0.095, 3.856, 17.298], [9.667, 7.421, 13.781], [6.024, 1.152, 15.377], [9.097, -0.057, 17.376], [6.334, 3.704, 11.956], [0.728, 3.65, 13.113], [5.245, 6.709, 15.407], [3.553, 8.307, 15.682], [3.165, 3.048, 12.853], [8.984, 9.319, 14.236], [9.19, -0.082, 12.576], [2.703, 1.694, 14.709], [0.324, 9.38, 15.351], [1.703, 7.75, 14.432]]}, "run_times": ["melt and quench of 2 cells with the learned potential PET-MAD, 64 runs (161 atoms): 2,178 to 7,550 s each on 4 vCPUs (AMD EPYC, Intel Xeon).", "r²SCAN relaxation, 127 runs (161 atoms): 115 to 838 s each on 16 vCPUs (AMD EPYC, Intel Xeon).", "HSE06 single point, 4 runs (161 atoms): 594 to 730 s each on 16 vCPUs (AMD EPYC)."]}